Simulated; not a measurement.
{"formula": "CuMnCr4Se8", "space_group": "F-43m", "property": "surface energy and work function", "of": {"face": "(1 1 1)", "terminations": ["Cr, with Cu at 0.72 Å beneath it as cut", "Mn, with 4 Se at 0.84 Å beneath it as cut"]}, "method": {"name": "r²SCAN on a slab", "program": "dft", "known_error": "In our r²SCAN tests on four faces of Fe and Ni, work functions were 0.25 to 1.0 eV too low, and Fe's mean surface energy matched measurement; other magnets' are untested."}, "notes": ["The slab was started in the crystal's magnetic order, and no other was tried at the face.", "The surface stress is rough: in our test on one face of a metal, it went from 0.8 to 1.9 N/m with the mesh and the thickness.", "The moments are sizes, for each element's outermost atoms, however deep those lie. Each is within a sphere whose radius is about 0.4 of its atom's shortest bond, so a change in that bond at the face changes the value by that alone.", "The cut breaks 6.3 Cr–Se (2.55 Å), 2.1 Cu–Se (2.41 Å) and 2.1 Mn–Se (2.46 Å) bonds per nm², for the two new faces together.", "The slab's two sides differ, so its energy and stress are their means, and any pair of numbers is in the order of the terminations.", "The slab is bare and stoichiometric. A learned potential (PET-OMat) chose its cut and starting positions, from which r²SCAN relaxed it, with its middle held. A reconstruction may have been missed, and no other thickness was tried.", "The remaining notes are on the crystal's structure and ground state.", "Without a U, r²SCAN can turn an insulating sulfide or selenide with moments into a metal, as r²SCAN did GaV₄S₈ in our tests, though most such metals had no gap in HSE06 either.", "r²SCAN can give a metal moments that are too large, or that the real one lacks, and can choose the wrong order."], "caution": "Some of these results are doubtful; see the notes after them.", "structure": {"cell": {"a": 10.514}, "sites": [["Cu", "4a", 0, 0, 0], ["Mn", "4c", 0.25, 0.25, 0.25], ["Cr", "16e", 0.6271, 0.6271, 0.6271], ["Se", "16e", 0.3851, 0.3851, 0.3851], ["Se", "16e", 0.8675, 0.8675, 0.8675]], "relaxed_in": "r²SCAN", "starting_structure": "a guess, made by putting other elements into another crystal's structure, and relaxing or resizing it with learned potentials", "slab": {"atoms": 28, "thickness_A": 12.1, "surface_cell": {"a": 7.43, "b": 7.43, "gamma": 120.0}}}, "values": {"mean_surface_energy_J_per_m2": 0.69, "work_function_eV": [3.98, 6.06], "mean_tensile_surface_stress_averaged_over_directions_N_per_m": 0.2, "outer_atoms_move_out_from_slab_middle_A": [{"Cr": -0.29}, {"Mn": -1.95}], "moment_within_spheres_of_topmost_atoms_μB": [{"Cr": 3.32, "Mn": 4.1}, {"Cr": 2.91, "Mn": 3.88}], "their_moment_within_spheres_in_the_crystal_μB": [{"Cr": 2.97, "Mn": 4.1}, {"Cr": 2.97, "Mn": 4.1}]}, "ground_state": {"method": "r²SCAN", "program": "dft", "energy_above_hull_meV_per_atom": 1, "magnetic_order": "ferromagnetic"}, "notes_on_the_results": {"notes": ["Relaxing forms new Cu–Mn bonds of 2.60 Å.", "It moves Mn atoms by up to 2.0 Å, so the values are of a face that has rearranged, and may no longer end as it was cut.", "Another cut of this face gives 0.7 J/m², as the mean of its two sides.", "The remaining notes are on the crystal's structure and ground state.", "The Mn ions lie on a symmetry axis and, by a rough count from the net moment, may have their d level partly filled, and no run started from a Jahn–Teller distortion that alternates from ion to ion. So r²SCAN could have missed a gap that needs such a distortion, or an order of the orbitals or charges.", "The ground state's Fermi level lies about 0.5 eV below a gap of about 0.5 eV, with 1 hole between them for every 14 atoms."]}, "run_times": {"this_property": ["The learned potential PET-OMat, first guess at the structure, which DFT may not use (14 atoms): 12 s on 4 vCPUs (AMD EPYC).", "The learned potential PET-OMat, screening and relaxations of candidate slabs, 3 runs (at most 96 atoms): from 65 s (1 face) to 3.0 min (7 faces) on 16 vCPUs (Intel Xeon), summing to 6.0 min.", "r²SCAN relaxation in a fixed cell, 5 runs (spin-polarised, cell with vacuum): from 31 s (28 atoms, 25 k-points, 4 steps) to 13 min (56 atoms, 15 k-points, 5 steps) on 16 vCPUs, summing to 29 min.", "r²SCAN single point, 10 runs (spin-polarised): from 1.7 min (28 atoms, 64 k-points, cell with vacuum) to 12 min (56 atoms, 40 k-points, cell with vacuum) on 16 vCPUs, summing to 53 min.", "Together these used 24 vCPU-hours.", "These runs were for 5 cuts of its faces together."]}}